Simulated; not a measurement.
{"formula": "BaMnO3", "space_group": "P6_3/mmc", "property": "Bader charges", "method": {"name": "r²SCAN+U (U = 1.7 eV on Mn), with Bader's analysis of the density", "program": "our DFT code", "known_error": "In our tests on over 100 crystals, our DFT code's and VASP's mean charges of an element differed by 0.01 e in the median, and by about 0.3 e at most, in perchlorates, where our DFT code's match a calculation with all the electrons."}, "notes": ["Sites are numbered by element in the order of the structure's list, and are given only where an element's atoms differ by 0.05 e or more.", "A Bader charge is not an oxidation state: in a salt it's usually smaller, and in an alloy it also counts how the atoms share the space.", "Our own script averages the atoms' charges, and gives any maximum of the density on a bond between two like atoms of a non-metal or metalloid to those atoms.", "The remaining notes are on the crystal's structure and ground state.", "In our tests on oxides, the gap in r²SCAN with a U missed measured ones by 0.5 eV on average, and was about as often too wide as too narrow.", "r²SCAN+U can choose the wrong magnetic order, or give one to a crystal that really has none."], "structure": {"cell": {"a": 5.682, "c": 18.809}, "sites": [["Ba", "2a", 0, 0, 0], ["Ba", "2b", 0, 0, 0.25], ["Ba", "4f", "1/3", "2/3", 0.1278], ["Mn", "4f", "1/3", "2/3", 0.5531], ["Mn", "4f", "1/3", "2/3", 0.6849], ["O", "6g", 0.5, 0, 0], ["O", "6h", 0.5178, 0.0356, 0.25], ["O", "12k", 0.1866, 0.3732, 0.6205]], "relaxed_in": "r²SCAN+U (U = 1.7 eV on Mn)", "starting_structure": "a measured one from the Crystallography Open Database"}, "values": {"mean_charges_e": {"Ba": 1.63, "Mn": 1.94, "O": -1.19}, "charges_of_unlike_sites_e": {"O1": -1.24, "O2": -1.2, "O3": -1.15}, "mean_basin_volumes_Å3": {"Ba": 21.9, "Mn": 6.6, "O": 12.4}}, "ground_state": {"method": "r²SCAN+U", "program": "our DFT code", "energy_above_hull_meV_per_atom": 0, "magnetic_order": "antiferromagnetic"}, "run_times": {"this_property": ["Our DFT code, r²SCAN+U single point with Bader charges (40 atoms, 98 k-points, spin-polarised): 84 s on 16 vCPUs (AMD EPYC)."]}}